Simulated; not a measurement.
{"series": "Cu on Bi's site in different crystals", "what_changes": "the host, in order of its band gap", "about": "These values are gathered from the members' own records, and the series may have further members that aren't given here. A pair of members is compared in the methods that have both. The methods disagree on it if two put it in opposite orders, each by more than any stated margin, and it's otherwise too close to tell if one is within that margin. Signs are counted likewise. A percentage is null where the mean size is within the margin. Agreement between methods doesn't show that they're right.", "quantities": [{"quantity": "the acceptor level, at which it turns negative, in eV above the valence-band top", "methods_and_checks": ["Each member is one guest atom in a supercell at one k-point, corrected for the cell's size, and usually by a larger cell in r²SCAN, which in narrow gaps has four. With VASP its structures were searched for in PBEsol and relaxed in r²SCAN, with rVV10 where that is named. The hybrids HSE06 and DD-RSH-CAM, in our DFT code, start mainly from those and from each other's, and r²SCAN's levels are set against HSE06's band edges, so the three aren't independent. Spin–orbit coupling is left out. Where an element has several sites, members may be on different ones. A value that isn't settled is left out, and the members' own records have further doubts. On 104 measured levels r²SCAN was 14% of the gap off on average, which passed our mark. It missed on 3d metals on a site and in Ge. On 105 measured levels HSE06 was 13% of the gap off on average, which passed our mark. It missed on 3d metals on a site, on interstitials and in Ge. On 98 measured levels DD-RSH-CAM was 16% of the gap off on average, which passed our mark. It missed on 3d metals on a site, on interstitials, in Ge, on single acceptors, on interstitial hydrogen and on 3d metals. The tests of the method as it's run here weren't blind: the calculation, and our rules for which values count, were refined after results on those cases had been seen, though nothing was fitted to them. In earlier blind tests against measurement, all three passed our mark on hydrogen and missed it on single donors, and r²SCAN passed it on 3d metals and missed it on single acceptors. A level in the gap is never negative, so the tally of signs says nothing here."], "members": [{"member": "BiSbTe3 (P2/m)", "note": "A hydrogen-like model gives it in each method.", "r²SCAN+rVV10": 0.0, "HSE06": 0.0, "DD-RSH-CAM": 0.0}, {"member": "Bi2Te3 (R-3m)", "note": "A hydrogen-like model gives it in each method.", "r²SCAN+rVV10": 0.0, "HSE06": 0.0, "DD-RSH-CAM": 0.0}, {"member": "SrBi2Ta2O9 (Cmc2_1)", "note": "It isn't settled in DD-RSH-CAM.", "r²SCAN": 1.6, "HSE06": 1.12}], "agreement": {"margin": 0.05, "all methods": {"on_each_member's_sign": {"agree": 1, "disagree": 0, "too_close_to_tell": 2}, "on_each_pair's_order": {"agree": 0, "disagree": 0, "too_close_to_tell": 1}}, "r²SCAN+rVV10 against HSE06": {"on_each_member's_sign": {"agree": 0, "disagree": 0, "too_close_to_tell": 2}, "on_each_pair's_order": {"agree": 0, "disagree": 0, "too_close_to_tell": 1}, "mean_difference": 0.0, "mean_absolute_difference_as_percent_of_the_mean_size": null, "mean_absolute_difference_in_changes_between_members_as_percent_of_their_mean_size": null}, "DD-RSH-CAM against HSE06": {"on_each_member's_sign": {"agree": 0, "disagree": 0, "too_close_to_tell": 2}, "on_each_pair's_order": {"agree": 0, "disagree": 0, "too_close_to_tell": 1}, "mean_difference": 0.0, "mean_absolute_difference_as_percent_of_the_mean_size": null, "mean_absolute_difference_in_changes_between_members_as_percent_of_their_mean_size": null}}}, {"quantity": "formation energy from the elements at 0 K, with the Fermi level in mid-gap, in eV", "methods_and_checks": ["The guest comes from its element at 0 K, and any atom that it replaces returns to its own, so no compound limits their chemical potentials. The Fermi level is in the middle of HSE06's gap, and each method has its own lowest charge there. The elements have r²SCAN's structures and magnetic orders in each method, but for weak moments and moves worth under 0.05 eV, and any change that r²SCAN found in a larger supercell is added in each. Unless it's noted otherwise, the r²SCAN and rev-vdW-DF2 values are VASP's, shifted by our DFT code's difference from it on single points in r²SCAN. The HSE06 value comes from the same code and supercells as its levels, with no dispersion forces. The rev-vdW-DF2 value comes from single points in VASP on r²SCAN's structures and spins, at each charge within 0.5 eV of the lowest in r²SCAN. HSE06's and rev-vdW-DF2's formation energies haven't been checked against measurements."], "members": [{"member": "BiSbTe3 (P2/m)", "r²SCAN+rVV10": 0.72, "HSE06": 0.28, "rev-vdW-DF2": 0.75}, {"member": "Bi2Se3 (R-3m)", "r²SCAN+rVV10": 1.41, "HSE06": 1.03, "rev-vdW-DF2": 1.51}, {"member": "Bi2Te3 (R-3m)", "r²SCAN+rVV10": 1.1, "HSE06": 0.67, "rev-vdW-DF2": 1.15}, {"member": "SrBi2Ta2O9 (Cmc2_1)", "r²SCAN": 2.47, "HSE06": 1.97, "rev-vdW-DF2": 2.78}], "agreement": {"margin": 0.1, "all methods": {"on_each_member's_sign": {"agree": 4, "disagree": 0}, "on_each_pair's_order": {"agree": 6, "disagree": 0}}, "rev-vdW-DF2 against HSE06": {"on_each_member's_sign": {"agree": 4, "disagree": 0}, "on_each_pair's_order": {"agree": 6, "disagree": 0}, "mean_difference": 0.56, "mean_absolute_difference_as_percent_of_the_mean_size": 56.7, "mean_absolute_difference_in_changes_between_members_as_percent_of_their_mean_size": 18.8}, "r²SCAN+rVV10 against HSE06": {"on_each_member's_sign": {"agree": 3, "disagree": 0}, "on_each_pair's_order": {"agree": 3, "disagree": 0}, "mean_difference": 0.417, "mean_absolute_difference_as_percent_of_the_mean_size": 63.1, "mean_absolute_difference_in_changes_between_members_as_percent_of_their_mean_size": 8.0}}}]}